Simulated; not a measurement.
{"formula": "AuSn4", "space_group": "Ccce", "property": "dilute substitutional solute", "of": {"solute": "Mg"}, "method": {"name": "r²SCAN supercell, relaxed in a fixed cell and corrected for its strain", "program": "dft", "known_error": "In pure non-magnetic metals, plain r²SCAN missed 22 measured heats of solution by 0.13 eV on average and up to 0.5, 32 changes of volume by 0.6 Å³ and up to 3.8, with transition metals' the worst, and 18 bindings with a vacancy by 0.07 eV and up to 0.2, and all three heats at saturation were 0.3 to 0.7 eV too high; no compound was checked."}, "notes": ["One atom of Mg took the place of one of Sn or Au in a supercell of 60 atoms that repeats every 11.9 Å, and the atoms were relaxed in the fixed cell. Each of two unlike sites was calculated.", "The values leave out spin–orbit coupling.", "The remaining notes are on the crystal's structure and ground state.", "r²SCAN puts grey tin, the reference for Sn, about 0.1 eV per atom too far below white tin, the metal (against the real difference in Mehl et al., arXiv:2010.07168). So a metal's formation energy can be about 0.1 eV too high for each Sn atom, as our fit to measured intermetallics also finds, with a wide scatter. That changes its energy above the hull only where elemental Sn is a competing phase."], "structure": {"origin_choice": 2, "cell": {"a": 6.577, "b": 11.853, "c": 6.538}, "sites": [["Au", "4a", 0, 0.25, 0.25], ["Sn", "16i", 0.1647, 0.1194, 0.5852]], "relaxed_in": "r²SCAN", "starting_structure": "a measured one from the Crystallography Open Database"}, "values": {"replaces": "Sn", "heat_of_solution_from_its_element_eV": -0.68, "chemical_potential_of_the_replaced_atom_for_that_heat_from_its_element_eV": 0.0, "heat_of_solution_at_saturation_eV": 0.45, "change_of_volume_Å3_per_solute_atom": -6.0}, "ground_state": {"method": "r²SCAN", "program": "dft", "energy_above_hull_meV_per_atom": 85, "magnetic_order": "none"}, "notes_on_the_results": {"notes": ["Its heat of solution on Sn is −0.68 eV, counted from hcp Mg (space group P6_3/mmc), so dissolving it gives off heat. By these energies the host lies above a mixture of other phases, and so can't grow in equilibrium. The conditions that those would set stand in for its growth, with a chemical potential, counted from the element at 0 K, of 0.00 eV for Sn. The heat would be 0.25 eV on Au. At saturation the heat on Sn is 0.45 eV, with chemical potentials, counted from the elements at 0 K, of −1.13 eV for Mg and 0.00 eV for Sn, in equilibrium with elemental Sn, solid Au₂Sn₃ from our own calculations and solid MgAuSn from the Materials Project. That heat depends on how stable solid Au₂Sn₃ really is, for which only a predicted structure was used. The higher the heat at saturation, the less dissolves. The host lies 85 meV per atom above its competing phases of other formulas, and is taken as level with them for the chemical potentials, which is a convention: setting them by the host and some of those phases could move a heat by many times that much.", "With the Mg on Sn, relaxing moves the nearest atoms: 2 Au by 0.04 Å outwards; 6 Sn by 0.08 Å inwards on average. The Mg ends 0.20 Å off the site, and as nearest neighbours has 2 Au at 2.82 Å and 7 Sn at 3.07 to 3.41 Å. By the cell's stress and the host's bulk modulus, each atom of Mg would shrink the crystal by 6.0 Å³, or 24% of a mean atom's volume. This state has no moments, and no run started with one on the solute.", "On Au the Mg would change the volume by +7.0 Å³, and has 8 Sn at 2.97 to 3.01 Å.", "No site between the atoms was calculated. Each cell was relaxed again after the Mg had been pushed 0.3 Å off its place, so that no symmetry could hold it. That gained no more than 0.02 eV. A lower form may still have been missed. Zero-point motion and the entropy of vibrations are left out.", "The remaining notes are on the crystal's structure and ground state.", "The crystal's relaxation began in space group Aea2 with 10 atoms in the primitive cell, and ended within 0.03 Å of the higher symmetry of space group Ccce."]}, "run_times": {"this_property": ["Choice of a supercell: 2 s on 16 vCPUs (Intel Xeon).", "r²SCAN single point, 5 runs: from 13 s (10 atoms, 750 k-points) to 7.5 min (60 atoms, 5×5×5 k-mesh) on 16 vCPUs (AMD EPYC), summing to 12 min.", "r²SCAN relaxation in a fixed cell, 6 runs (60 atoms, 16 k-points): from 61 s (4 steps) to 2.4 min (5 steps) on 16 vCPUs (AMD EPYC), summing to 12 min.", "Together these used 6.2 vCPU-hours.", "Its runs, timed or not, include those on the perfect crystal, but not any shared ones behind its elements' energies and its competing phases."]}}